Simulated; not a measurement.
{"formula": "Co2RhPd", "space_group": "P4/mmm", "property": "magnetocrystalline anisotropy and orbital moments", "method": {"name": "r²SCAN with spin–orbit coupling, in the projected form, by second variation, summed by tetrahedra", "program": "dft", "known_error": "On 20 ferromagnetic metals in our tests, given their measured structures and orders, it had the measured easy direction for 16 and the anisotropy constant within a factor of two for 10, but another order can reverse its sign. r²SCAN has no unique form for spins that can tilt. On 60 random magnets with small cells, in the DFT code but with smearing, older PAW data and coarser k-meshes, the spin–orbit part in its multicollinear form, which we trust less, differed from the projected form's by a median of 21%, and had the other sign for 6. In the projected form, second variation came within 10% of self-consistent runs for 56 of the 58 of those that had both."}, "notes": ["The anisotropy field is 2K/M, the magnetic hardness is √(K/μ₀M²), and the bound on the energy product is for a coercivity as large as that field.", "The anisotropy is for 0 K, and includes the dipolar energy. We haven't tested the orbital moments against measurements.", "The remaining notes are on the crystal's structure and ground state.", "r²SCAN puts the magnetic metals Cr, Fe and Co too low in energy beside many of their compounds, so one that has been made can seem unstable, most of all where that element is among its competing phases.", "r²SCAN can give a metal moments that are too large, or that the real one lacks, and can choose the wrong order."], "caution": "The crystal's structure or ground state is in some doubt; see the notes after the results.", "structure": {"cell": {"a": 2.685, "c": 7.217}, "sites": [["Co", "2g", 0, 0, 0.2437], ["Rh", "1c", 0.5, 0.5, 0], ["Pd", "1d", 0.5, 0.5, 0.5]], "relaxed_in": "r²SCAN", "starting_structure": "a calculated one from the Alexandria database"}, "values": {"anisotropy_constant_MJ_per_m3": 0.74, "anisotropy_energy_meV_per_magnetic_atom": 0.12, "easy_axis": "c", "direction_is_clear_of_the_k_point_error": true, "anisotropy_field_T": 1.5, "magnetic_hardness_parameter": 0.78, "bound_on_the_energy_product_kJ_per_m3": 303, "spin_magnetisation_T": 1.23, "orbital_moments_μB": {"spins along c": {"Co": 0.09, "Rh": 0.062, "Pd": 0.03}, "spins along a": {"Co": 0.088, "Rh": 0.063, "Pd": 0.037}}}, "ground_state": {"method": "r²SCAN", "program": "dft", "energy_above_hull_meV_per_atom": 49, "magnetic_order": "ferromagnetic"}, "notes_on_the_results": {"notes": ["Spin–orbit coupling is added to the collinear state by second variation. In r²SCAN the spin moments within atomic spheres are Co 2.23, Rh 0.93, Pd 0.36 μB. The magnetic atoms are taken to be those of Co.", "The easy axis is c. Spins at right angles to it, along a, cost 0.120 meV per magnetic atom more, so K = 0.74 MJ/m³, to within about 0.04 from the k-points and how they are summed.", "In meV per magnetic atom, the energy along a less that along c is made of +0.130 from spin–orbit coupling in second variation with smearing, +0.004 from removing the smearing and −0.014 from the dipolar fields between the atoms (without a sample's shape). Half the change in each element's spin–orbit energy is Co −0.077, Rh +0.285, Pd −0.089. That splits what two elements cause together equally between them, and would add up to the first part if second order were exact.", "Orbital moments are means over a site's atoms, projected on orthogonalised (Löwdin) atomic orbitals, in second variation, and positive where parallel to the atom's spin.", "The dipolar part is summed over the spin density of the run without spin–orbit coupling. It leaves out each atom's field on itself, taking an atom to be all the points that lie nearest to it.", "In its projected form, r²SCAN sees the spin density only along the direction that is being tested, so a tilt of the spins away from that direction has no exchange field.", "The finest k-mesh has 26,460 points. The directions' energies are summed on it by tetrahedra, which have no smearing but converge more slowly with the k-mesh. The density, the spin and orbital moments and the elements' shares have a Gaussian smearing of 0.1 eV. The PAW data and the cutoff, of 561 eV, are the defaults of the DFT code.", "The remaining notes are on the crystal's structure and ground state.", "The ground state leaves out spin–orbit coupling, which is strong on Rh, and can change or remove the moments, and with them the order and any gap."]}, "run_times": {"this_property": ["r²SCAN single point (4 atoms, 980 k-points, spin-polarised): 99 s on 4 vCPUs (Intel Xeon).", "NumPy and SciPy, dipolar sum over the spin density: 32 s on 4 vCPUs (Intel Xeon).", "r²SCAN single point with force-theorem magnetic anisotropy, continued from the converged state, 2 runs (4 atoms, 980 k-points, spin-polarised): 5.1 min (26,460-point k-mesh for the non-self-consistent bands) and 6.4 min (7,840-point k-mesh for the non-self-consistent bands) on 4 vCPUs (Intel Xeon).", "Together these used 55 vCPU-minutes."]}}